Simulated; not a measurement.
{"formula": "Cs2Cu3TiF12", "space_group": "P2_1/c", "property": "orbital make-up of the electronic states", "method": {"name": "r²SCAN+U (U = 3 eV on Cu and 1.4 eV on Ti), with Löwdin's projections of the states", "program": "our DFT code", "known_error": "In our tests on eleven compounds of Cr to Ni, VASP's U, which acts on other orbitals than our DFT code's, gave the d states 1 to 9 points more of the valence edge, in one made the lowest empty state another band's, and moved the d states' centre up by up to 0.4 eV and the anion's p down by up to 0.6 in the five where those were compared, while another choice of orbitals often changes a share by 10 to 60% of itself."}, "notes": ["Our DFT code projects the states on free atoms' orbitals, made orthogonal by Löwdin's method, and our own script averages over energy, so counts and shares are approximate.", "A shell's centre is the mean energy of the middle 80% of its filled states, over all its element's atoms, and its marks are the means around their 10% and 90% points. Its count includes its share of the bonds, so a formally empty shell has one too.", "What a shell has below the lowest energy that is counted, as in the 2s bands of N, O and F, is left out, so its count can be short.", "Energies are from the valence-band top, and states are counted down to −12 eV, or −17 for Cs 5p. A shell may have gaps between its marks, so its centre is a mean and needn't be a level. Weight in a distant band can pull a mark far out, and the centre too.", "The U lowers the filled states of the shell that it acts on and raises the empty ones, so these figures depend on its size.", "The shares of the highest filled and the lowest empty state are means over any states that are degenerate with them. Those within 0.3 eV can differ, since a flatter band nearby can outweigh that state.", "The rest of the states lies in shells that aren't named, such as most elements' outer s, or in no orbital, as between the atoms. Most metals' empty p shells aren't projected on, so their neighbours' counts and shares take in part of that weight.", "The empty d shell of Cs isn't projected on, so the other atoms' shares take in part of that weight.", "These states are calculated without spin–orbit coupling, which would split Cs 5p.", "The remaining notes are on the crystal's structure and ground state.", "In our tests on five chlorides and bromides, the gap in r²SCAN with a U was up to 1.5 eV too narrow. We have tested no fluoride, whose gap may be several eV too narrow.", "r²SCAN+U can choose the wrong magnetic order, or give one to a crystal that really has none."], "caution": "The crystal's structure or ground state is in some doubt; see the notes after the results.", "structure": {"cell": {"a": 7.783, "b": 7.041, "c": 12.23, "beta": 122.15}, "sites": [["Cs", "4e", 0.3405, 0.004, 0.6151], ["Cu", "2a", 0, 0, 0], ["Cu", "4e", 0.0125, 0.2249, 0.2584], ["Ti", "2b", 0.5, 0, 0], ["F", "4e", 0.0308, 0.7149, 0.6052], ["F", "4e", 0.0631, 0.5304, 0.8193], ["F", "4e", 0.0994, 0.1703, 0.1423], ["F", "4e", 0.3334, 0.5455, 0.5651], ["F", "4e", 0.3323, 0.6508, 0.3551], ["F", "4e", 0.3522, 0.2183, 0.9126]], "relaxed_in": "r²SCAN+U (U = 3 eV on Cu and 1.4 eV on Ti)", "starting_structure": "a calculated one from the Materials Project"}, "values": {"filled_shells": {"Cs 5p": {"electrons_per_atom": 6.0, "centre_eV": -5.45, "lower_mark_eV": -5.7, "upper_mark_eV": -4.3}, "Cu 3d": {"electrons_per_atom": 9.1, "centre_eV": -2.41, "lower_mark_eV": -4.9, "upper_mark_eV": -0.5}, "Ti 3d": {"electrons_per_atom": 1.7, "centre_eV": -4.1, "lower_mark_eV": -4.8, "upper_mark_eV": -2.8}, "F 2p": {"electrons_per_atom": 5.7, "centre_eV": -2.81, "lower_mark_eV": -4.7, "upper_mark_eV": -1.1}}, "shares_within_0.3_eV_of_the_valence_band_top_percent": {"Cu 3d": 58, "F 2p": 37, "Ti 3d": 1, "the rest": 3}, "shares_within_0.3_eV_of_the_conduction_band_bottom_percent": {"Cu 3d": 79, "F 2p": 17, "the rest": 4}, "shares_of_the_highest_filled_state_percent": {"Cu 3d": 61, "F 2p": 36, "the rest": 3}, "shares_of_the_lowest_empty_state_percent": {"Cu 3d": 81, "F 2p": 14, "the rest": 4}}, "ground_state": {"method": "r²SCAN+U", "program": "our DFT code", "energy_above_hull_meV_per_atom": 0, "magnetic_order": "antiferromagnetic"}, "notes_on_the_results": {"notes": ["The highest energy at which Cs 5p holds most of the states is −5.29 eV, with no empty range between that and the next filled states.", "The remaining notes are on the crystal's structure and ground state.", "The electrons with a U may settle in several states, and this is the lowest that a search found in this cell."]}, "run_times": {"this_property": ["Our DFT code, r²SCAN+U single point with density of states (36 atoms, 48 k-points, 336-point k-mesh for the density of states, spin-polarised): 6.5 min on 16 vCPUs (AMD EPYC)."]}}